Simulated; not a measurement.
{"formula": "CrPt2Cu", "space_group": "I4/mmm", "property": "magnetic moments under pressure", "method": {"name": "r²SCAN, from cells of slightly less and more volume with the shape and atoms relaxed, at 0 K", "program": "dft", "known_error": "In our tests of r²SCAN on three strongly magnetic metals, the net moment's fall with pressure was within 12% of the measured one in two of them, but three times too small in YFe₂, and in 29 crystals whose d ln m/d ln V was 1 or more, another meta-GGA found no magnetic order in half, and typically differed by a factor of two in the rest."}, "notes": ["The values leave out spin–orbit coupling.", "The remaining notes are on the crystal's structure and ground state.", "r²SCAN can give a metal moments that are too large, or that the real one lacks, and can choose the wrong order."], "structure": {"cell": {"a": 3.891, "c": 7.358}, "sites": [["Cr", "2a", 0, 0, 0], ["Pt", "4d", 0, 0.5, 0.25], ["Cu", "2b", 0, 0, 0.5]], "relaxed_in": "r²SCAN", "starting_structure": "a calculated one from the Alexandria database"}, "values": {"log_moment_slope_with_log_volume": 0.89, "hydrostatic_bulk_modulus_GPa": 205}, "ground_state": {"method": "r²SCAN", "program": "dft", "energy_above_hull_meV_per_atom": 0, "magnetic_order": "antiferromagnetic"}, "notes_on_the_results": {"notes": ["With 2% less and more volume (steps of 0.02 in ln V), and the shape and atoms relaxed, in the same magnetic order, the pressure changes by +4.32 and −3.89 GPa, which is a bulk modulus of 205 GPa. Each 1% of volume changes a by 0.31% and c by 0.38%.", "The integral of the spin density's size, which is 0.88 μB per atom, changes by −1.80% when squeezed and by +1.77% when stretched, so d ln m/d ln V is 0.89."]}, "run_times": {"this_property": ["r²SCAN relaxation in a fixed cell, 8 runs (16 atoms, 540 k-points, spin-polarised): from 44 s (1 step) to 65 s (2 steps) on 16 vCPUs, summing to 6.9 min."]}}